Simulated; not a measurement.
{"formula": "Pd4Cu3Ag2", "space_group": "C2/m", "property": "optical response and colour of a metal", "method": {"name": "r²SCAN", "program": "dft", "known_error": "In our tests on 21 metals, its reflectance near 633 nm missed the measured one by 4 percentage points in the median, but by 19 to 28 in copper, TiN and AuAl₂, and in an earlier test by 38 in VN."}, "notes": ["The spectrum is that of independent particles, without local fields or spin–orbit coupling. The free electrons' damping isn't calculated, but taken as 0.1 eV. The transitions between bands are smeared by 0.1 eV, and their lifetimes, which would smooth peaks and dips, are left out.", "A reflectance is a flat surface's at normal incidence, and the colour is that of its mirror reflection in daylight. They and ε are means over polarisations. The film is free-standing and has that mean ε, and the sunlight is AM1.5G. The sphere is far smaller than the wavelength, and a value for a range is a mean over photon energy.", "r²SCAN puts the filled d bands of Cu and Ag too high, so any transitions from them begin too low, in a true metal by some tenths of an eV.", "The lowest plasmon is taken as the first energy at which ε₁ rises through zero with an ε₂ under 2, or under 5 if that zero is sharp."], "values": {"unscreened_plasma_energy_of_free_electrons_eV": 5.66, "least_unscreened_plasma_energy_over_polarisations_eV": 5.36, "polarisation_of_plasmon_and_onset": "in the direction in which the crystal conducts best", "lowest_plasmon_eV": null, "interband_onset_eV": null, "reflectance_percent": {"450 nm": 53, "550 nm": 59, "633 nm": 62, "650 nm": 63}, "permittivity_at_633_nm": {"ε1": -8.1, "ε2": 17}, "interband_ε2": {"0.5 eV": 21, "0.75 eV": 26, "1 eV": 34, "1.25 eV": 31, "1.5 eV": 22, "2 eV": 16, "3 eV": 9.9, "5 eV": 5.2}, "plasmonic_quality_−ε1/ε2_at_633_nm": 0.49, "colour_CIELAB": {"L*": 81, "a*": 0, "b*": 5, "C*": 5}, "sunlight_absorbed_by_an_opaque_piece_percent": 35, "daylight_through_a_10_nm_film_percent": 29, "width_of_hyperbolic_range_eV": 0.0, "absorption_of_a_small_sphere_in_water_um2_per_um3": {"400 to 700 nm": 21, "700 to 1350 nm": 4.8}, "mean_interband_ε2_from_800_to_2500_nm": 28}, "structure": {"cell": {"a": 8.565, "b": 3.945, "c": 8.095, "beta": 109.24}, "sites": [["Pd", "4i", 0.0181, 0, 0.3432], ["Pd", "4i", 0.3393, 0, 0.1125], ["Cu", "2a", 0, 0, 0], ["Cu", "4i", 0.3436, 0, 0.4426], ["Ag", "4i", 0.3218, 0, 0.7682]], "relaxed_in": "r²SCAN", "starting_structure": "a calculated one from the Alexandria database"}, "ground_state": {"method": "r²SCAN", "program": "dft", "energy_above_hull_meV_per_atom": 57, "magnetic_order": "none"}, "notes_on_the_results": {"notes": ["The free electrons' plasma energy is 5.66 eV (6.2 at 30° from a, 5.4 along b and 5.4 at 49° from c). The plasmon is given for light polarised in the direction in which the crystal conducts best. That polarisation's ε₁ first rises through zero at 7.17 eV, but with an ε₂ of 2.3 that is too damped to count as a plasmon. With such a loss a zero counts only if its width is under a fifth of its energy, and this one's width is 3.71 eV. That polarisation has no plasmon up to 24 eV.", "Up to 8 eV, the mean ε₂ of the transitions between bands has a local peak of 37 at 1.1 eV. For light polarised in the direction in which the crystal conducts best, the ε₂ of the transitions between bands is already over 1 at 0.3 eV, the lowest energy that is looked at, so no onset is given.", "At 633 nm, depending on the polarisation, the reflectance runs from 61 to 65%, a contrast of 4 points.", "The absorption of a small sphere of it in water has no strong, clear peak between 0.5 and 5 eV, but rises to 93 μm² per μm³ by 5 eV. The sphere's plasmon needs ε₁ near −3.5 and a small ε₂.", "From 7.01 eV to 7.17 eV, ε₁ is negative for one polarisation and positive for another. But to count as hyperbolic it has to be larger in size than ε₂ in both, and no such range is 0.05 eV wide. Within that stretch it comes nearest at 7.09 eV, where ε is −0.10 + 2.3i at 26° from a and 0.11 + 2.4i at 46° from c."]}, "run_times": {"this_property": ["r²SCAN single point with independent-particle optics (9 atoms, 540 k-points, 146 bands, k·p interpolation between the k-points): 89 s on 16 vCPUs (AMD EPYC)."]}}